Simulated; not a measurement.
{"formula": "K4Ac3PaS8", "space_group": "R-3m", "property": "band gap", "method": {"name": "HSE06, without phonons or spin–orbit coupling", "program": "dft", "known_error": "In our tests HSE06 left no gap in two magnets that are measured to have one of about 1 eV or more."}, "notes": ["The calculation keeps the crystal's symmetry, so it could miss a gap that needs orbitals or charges to order, or atoms to pair.", "The remaining notes are on the crystal's structure and ground state.", "Few compounds of Pa have been made, so a missing competing phase is likelier than usual.", "A partly filled 5f shell has several states in r²SCAN, and a calculation can end in one that is up to 0.1 eV per atom above the lowest, with another gap and another ranking of the magnetic orders.", "r²SCAN+rVV10 can give a metal moments that are too large, or that the real one lacks, and can choose the wrong order."], "caution": "The crystal's structure or ground state is in some doubt; see the notes after the results.", "values": {"band_gap_eV": 0.0}, "structure": {"cell": {"a": 8.657, "c": 21.877}, "sites": [["K", "3a", 0, 0, 0], ["K", "9e", 0.5, 0, 0], ["Ac", "9d", 0.5, 0, 0.5], ["Pa", "3b", 0, 0, 0.5], ["S", "6c", 0, 0, 0.2412], ["S", "18h", 0.1579, 0.8421, 0.5714]], "relaxed_in": "r²SCAN+rVV10", "starting_structure": "a calculated one from the Alexandria database"}, "ground_state": {"method": "r²SCAN+rVV10", "program": "dft", "energy_above_hull_meV_per_atom": 44, "band_gap_eV": 0.0, "band_gap_with_spin_orbit_eV": 0.0, "magnetic_order": "antiferromagnetic", "kind_of_order_is_decided_in_this_method": false}, "notes_on_the_results": {"notes": ["The remaining notes are on the crystal's structure and ground state.", "The ground state's moments on protactinium are the spins alone, without the orbital moments that spin–orbit coupling brings. The real moments on protactinium, and their order, may be quite different, or they may vanish.", "The magnetic order is undecided, since the lowest states are too close to rank with confidence.", "The ground state's Fermi level lies about 0.5 eV above a gap of about 2.7 eV, with 4 electrons between them for every 32 atoms. r²SCAN puts the filled 5f levels of protactinium too high and the empty ones too low, which can close a gap.", "Spin–orbit coupling takes the ground state's density of states at the Fermi level from 0.27 to 0.33 per eV per atom."]}, "run_times": {"this_property": ["HSE06 single point with band energies, 2 runs (32 atoms, 4 k-points, bands at 2 k-points, spin-polarised): 7.0 to 28 min each on 32 vCPUs.", "PBEsol+U single point, 3 runs (32 atoms, 3 k-points, spin-polarised): 16 to 28 s each on 4 vCPUs (AMD EPYC), summing to 64 s.", "PBEsol+U search for the lowest filling of the orbitals (32 atoms, 3 k-points, spin-polarised, light settings): 29 s on 4 vCPUs (AMD EPYC).", "Together these used 19 vCPU-hours."]}}